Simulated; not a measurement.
{"material": "amorphous Ge₃₂Se₃₅Te₃₃", "nominal_atomic_percent": {"Ge": 32.0, "Se": 35.0, "Te": 33.0}, "how_its_cells_were_made": "A learned potential (a NEP) cooled 6 melts of about 100 atoms (starting temperature 1200 K) at 0.7 K/ps, under 0.3 GPa, and another, PET-MAD, annealed them. VASP, in r²SCAN+rVV10 without spin, then relaxed each glass's atoms and volume at 0 K. The melts were cooled under a load, which was chosen to bring six trial glasses near their measured densities. So fast a quench leaves more disorder than a real glass has, and the composition may really crystallise or unmix.", "cell": "Number 4 of 6. One cell's values scatter about the glass's.", "atoms_in_the_cell": {"Ge": 32, "Se": 35, "Te": 33}, "structure": {"method": "A learned potential's quench, last relaxed in r²SCAN+rVV10 by our DFT code.", "cubic_cell_side_angstrom": 14.752, "positions_angstrom": {"Ge": [[0.89, 8.65, 8.71], [11.04, 13.49, 2.4], [7.53, 4.6, 4.17], [4.05, 12.01, 14.1], [11.89, 10.76, 11.62], [10.01, 2.01, 12.18], [0.71, 8.59, 4.6], [12.6, 2.65, 5.31], [5.03, 11.44, 6.13], [14.13, 13.01, 11.51], [7.23, 12.67, 8.74], [2.75, 0.15, 7.44], [0.78, 6.56, 1.59], [4.05, 5.22, 3.09], [1.13, 3.58, 3.91], [4.75, 0.31, 4.4], [2.4, 6.21, 10.63], [2.83, 13.96, 11.16], [1.83, 0.1, 13.19], [14.03, 12.06, 3.89], [14.51, 5.5, 7.87], [9.45, 4.15, 6.84], [5.25, 7.83, 7.78], [10.94, 4.62, 13.6], [12.2, 9.28, 8.01], [6.2, 3.82, 8.83], [4.06, 8.03, 9.94], [10.89, 8.23, 14.35], [4.32, 8.01, 13.47], [6.18, 1.67, 1.86], [14.45, 1.04, 5.73], [3.7, 2.85, 11.12]], "Se": [[8.79, 3.61, 13.44], [4.03, 0.78, 9.79], [4.65, 1.41, 6.47], [11.47, 2.97, 7.37], [3.91, 1.62, 2.56], [4.95, 12.06, 8.43], [0.89, 1.91, 7.55], [2.7, 6.21, 13.09], [7.43, 3.72, 1.93], [0.92, 1.22, 3.71], [1.04, 13.16, 9.8], [1.7, 7.01, 7.2], [4.09, 9.22, 6.08], [11.63, 5.0, 1.08], [7.72, 2.86, 5.83], [7.01, 0.27, 3.6], [11.19, 6.73, 12.53], [5.72, 8.34, 11.59], [1.03, 10.63, 3.19], [14.22, 0.19, 12.88], [11.64, 8.82, 10.25], [2.89, 4.46, 5.15], [5.97, 6.37, 4.17], [8.06, 13.7, 6.81], [5.09, 5.51, 7.4], [2.12, 13.23, 0.12], [3.04, 9.84, 14.34], [14.28, 10.39, 7.84], [2.03, 3.99, 9.88], [13.96, 4.63, 4.93], [11.98, 12.86, 10.46], [12.1, 3.19, 12.09], [4.53, 12.46, 11.8], [14.07, 10.87, 12.6], [5.61, 4.17, 11.28]], "Te": [[9.18, 14.65, 0.94], [12.06, 10.29, 4.52], [10.62, 14.65, 4.69], [14.59, 6.95, 10.42], [8.21, 13.51, 11.01], [2.5, 10.03, 10.13], [5.71, 6.63, 0.38], [8.74, 1.46, 9.96], [2.74, 7.71, 2.86], [5.75, 10.36, 2.61], [11.06, 2.24, 3.29], [6.43, 0.7, 14.21], [12.31, 6.97, 6.95], [13.12, 9.16, 0.82], [8.52, 10.4, 9.25], [0.88, 4.03, 1.36], [9.68, 5.94, 4.94], [0.3, 7.63, 14.03], [7.78, 8.28, 7.58], [10.51, 14.41, 13.32], [10.44, 10.88, 6.98], [14.26, 13.27, 6.21], [7.4, 11.79, 5.09], [10.19, 10.99, 2.64], [9.89, 10.46, 13.33], [13.54, 13.35, 1.73], [6.09, 12.68, 0.83], [13.38, 7.32, 2.96], [3.45, 12.78, 4.49], [7.26, 8.83, 0.86], [9.63, 6.76, 1.38], [8.78, 4.62, 9.33], [2.82, 2.45, 13.54]]}}, "density": {"method": "The volume that VASP's r²SCAN+rVV10 gave after the learned potential's quench.", "known_error": "It was about 4% under the measured density in 32 chalcogenide glasses and films.", "g_per_cm3": 4.81}, "thermal_conductivity": {"method": "Calculated by the harmonic theory of Allen and Feldman, in r²SCAN+rVV10 without spin, by our plane-wave PAW DFT code. That relaxed the cell's atoms again at its volume, to 0.003 eV/Å, and found its force constants by perturbation theory, at 300 eV and Γ. They were interpolated to 4×4×4 wavevectors, with the long-ranged forces of the Born charges. A mode's diffusivity sums its couplings to the others by the heat flux, and we gave that sum's delta function a Gaussian's standard deviation of 0.34 meV, which is four spacings of the lower half of the modes. The modes have Bose–Einstein statistics, and the structure is frozen at every temperature. Anharmonicity, the long free paths of sound waves, any electrons' heat and a film's interfaces are left out.", "known_error": "It usually reads low, and it failed its check on changes. For about 35 chalcogenide glasses and films at room temperature, it gave a median of about 0.75 of the measured value, and 0.6 to 1.15 for eight in ten. Most bulk selenides read about 0.7, as did Ge₂Sb₂Te₅, the best-measured film, while one laboratory's films and two Te-rich glasses mostly read high. It followed the changes among bulk Ge–Ga–Se glasses, but among like tellurides it did worse than assuming none. Other temperatures are unchecked, and many such glasses soften or crystallise below 600 K.", "at_300_k_w_per_m_k": 0.141, "along_x_y_and_z_at_300_k_w_per_m_k": [0.147, 0.151, 0.125], "by_temperature_w_per_m_k": {"100 K": 0.13, "150 K": 0.136, "200 K": 0.139, "250 K": 0.14, "300 K": 0.141, "400 K": 0.142, "500 K": 0.142, "600 K": 0.142}}, "dielectric_response": {"method": "Perturbation theory in r²SCAN+rVV10 by our DFT code, on one shifted k-point, with the ions' part from the harmonic modes at Γ. One soft mode can dominate that part in a cell.", "known_error": "These weren't checked against measurements, and defect levels in a quenched cell's gap can inflate them. In 99 chalcogenide cells the electronic constant was a median 6% above that of a method in VASP, and the static one 9%. In this cell, the program warned that the k-points may be too few for this response.", "electronic_dielectric_constant": 9.99, "static_dielectric_constant": 17.1, "mean_born_charges_e": {"Ge": 2.23, "Se": -1.63, "Te": -0.43}}, "run_times": ["r²SCAN+rVV10 relaxation, perturbation theory with a field and Allen–Feldman sums in our DFT code (100 atoms): 1,181 s on 16 vCPUs (AMD EPYC)."]}